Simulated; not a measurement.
{"material": "amorphous Ta₀.₈Ba₀.₂O₂.₂ on 4H-SiC", "family": "amorphous insulators on GaN and silicon carbide", "design": {"channel": "4H-SiC", "host": "Ta", "guest": "Ba", "share": 0.2, "nitrogen": 0}, "what": "one periodic stack of amorphous Ta₀.₈Ba₀.₂O₂.₂ and 4H-SiC(0001), with two interfaces", "formula": "Ba6Ta24C120H24O78Si120", "method": "Quenched from the melt with the learned potential PET-MAD, and partly relaxed in r²SCAN with the channel's inner planes held. The barriers use this stack's line-up, HSE06 edges for the channel, and dielectric-dependent PBE0 edges for the vibrating glass. The channel is two mirrored halves, whose backs are capped with hydrogen and face each other across a gap.", "check_against_measurements": {"summary": "Barriers for holes were compared with 18 photoemission values from three groups, mostly of simple oxides on GaN. A change of insulator within one group's values was 0.63 eV off, against 1.03 eV for predicting no change, but among the metal oxides alone it was hardly better than predicting no change. Barriers for electrons failed the same check (1.6 eV off, no better than no change), and oxynitrides, the interface's own dipole and the other properties are unchecked.", "properties": {"barrier for holes": {"bar": "missed, with an error in a change of 0.63 eV, where 0.5 was allowed and predicting no change gives 1.03", "least_change_taken_as_resolved": "0.65 eV"}}, "failed": {"barrier for electrons": "an error in a change of 1.63 eV, against a bar of 0.50 and 1.60 for predicting no change"}}, "known_limit": "Against 12 measured cases on GaN and SiC, ten of this method's conduction edges were within about 0.8 eV, as often high as low. MgO's was about 3 eV too low, and that of an oxide of Al and Ti 1.5 eV too high. So a change in the barrier for electrons between insulators was no better than predicting none.", "caveats": ["By our own rule, a cell is partly crystallised if its cations' strongest Bragg peak is over half a perfect crystal's. Glassy ones have 0.15 to 0.4 of it, and some lie between.", "The hybrid's gaps of these glasses can miss those of real films by about 2 eV either way. Silica's is 9.9 eV against a measured 8.9 (Afanas'ev and Stesmans, 2000), and MgO's barriers on GaN are 2.3 eV for holes and 0.1 for electrons, against a measured 1.2 and 2.8 (Supardan and colleagues, 2019)."], "quench_ps": 13.8, "partly_crystallised": false, "strongest_bragg_peak_of_the_cations": 0.267, "barriers_ev": {"electrons": 0.271, "holes": 2.294}, "r2scan_gap_at_one_k_point_ev": 2.288, "largest_force_left_ev_angstrom": 0.081, "structure_from_learned_potential": {"lattice_angstrom": [[9.228, 5.328, 0.0], [-9.228, 5.328, 0.0], [0.0, 0.0, 48.123]], "sites_fractional": [["Si", 0.0003, 0.5042, 0.5666], ["Si", 0.1661, 0.8364, 0.5693], ["Si", 0.9941, 0.998, 0.5731], ["Si", 0.1713, 0.3479, 0.5729], ["Si", 0.3364, 0.6761, 0.5695], ["Si", 0.3408, 0.178, 0.5723], ["Si", 0.4987, 0.5036, 0.5676], ["Si", 0.6671, 0.8364, 0.5707], ["Si", 0.5016, 0.0044, 0.5685], ["Si", 0.6681, 0.3397, 0.5692], ["Si", 0.8365, 0.6687, 0.5676], ["Si", 0.8324, 0.1772, 0.572], ["C", 0.1692, 0.6722, 0.5555], ["C", 0.3336, 0.0062, 0.5576], ["C", 0.1665, 0.172, 0.5609], ["C", 0.3333, 0.507, 0.5564], ["C", 0.5032, 0.8381, 0.5561], ["C", 0.5017, 0.3378, 0.5558], ["C", 0.6687, 0.6714, 0.5565], ["C", 0.8329, 0.0066, 0.5587], ["C", 0.6677, 0.1726, 0.5566], ["C", 0.8327, 0.5019, 0.5547], ["C", 0.0011, 0.839, 0.5561], ["C", 0.0019, 0.336, 0.5572], ["Si", 0.1675, 0.6679, 0.5168], ["Si", 0.3331, 0.0015, 0.5178], ["Si", 0.1663, 0.1676, 0.5191], ["Si", 0.3324, 0.5007, 0.5173], ["Si", 0.5008, 0.8339, 0.5172], ["Si", 0.5, 0.3334, 0.5171], ["Si", 0.667, 0.6678, 0.5171], ["Si", 0.8334, 0.0015, 0.5184], ["Si", 0.6672, 0.1678, 0.5174], ["Si", 0.8326, 0.4999, 0.5164], ["Si", 0.0004, 0.835, 0.5172], ["Si", 0.0005, 0.3328, 0.5177], ["C", 0.1667, 0.5, 0.5042], ["C", 0.3333, 0.8333, 0.5042], ["C", 0.1667, 1.0, 0.5042], ["C", 0.3333, 0.3333, 0.5042], ["C", 0.5, 0.6667, 0.5042], ["C", 0.5, 0.1667, 0.5042], ["C", 0.6667, 0.5, 0.5042], ["C", 0.8333, 0.8333, 0.5042], ["C", 0.6667, 1.0, 0.5042], ["C", 0.8333, 0.3333, 0.5042], ["C", 0.0, 0.6667, 0.5042], ["C", 0.0, 0.1667, 0.5042], ["Si", 0.1667, 0.5, 0.4648], ["Si", 0.3333, 0.8333, 0.4648], ["Si", 0.1667, 1.0, 0.4648], ["Si", 0.3333, 0.3333, 0.4648], ["Si", 0.5, 0.6667, 0.4648], ["Si", 0.5, 0.1667, 0.4648], ["Si", 0.6667, 0.5, 0.4648], ["Si", 0.8333, 0.8333, 0.4648], ["Si", 0.6667, 1.0, 0.4648], ["Si", 0.8333, 0.3333, 0.4648], ["Si", 0.0, 0.6667, 0.4648], ["Si", 0.0, 0.1667, 0.4648], ["C", 0.1667, 0.6667, 0.4517], ["C", 0.3333, 0.0, 0.4517], ["C", 0.1667, 0.1667, 0.4517], ["C", 0.3333, 0.5, 0.4517], ["C", 0.5, 0.8333, 0.4517], ["C", 0.5, 0.3333, 0.4517], ["C", 0.6667, 0.6667, 0.4517], ["C", 0.8333, 0.0, 0.4517], ["C", 0.6667, 0.1667, 0.4517], ["C", 0.8333, 0.5, 0.4517], ["C", 0.0, 0.8333, 0.4517], ["C", 0.0, 0.3333, 0.4517], ["Si", 0.1667, 0.6667, 0.4125], ["Si", 0.3333, 0.0, 0.4125], ["Si", 0.1667, 0.1667, 0.4125], ["Si", 0.3333, 0.5, 0.4125], ["Si", 0.5, 0.8333, 0.4125], ["Si", 0.5, 0.3333, 0.4125], ["Si", 0.6667, 0.6667, 0.4125], ["Si", 0.8333, 0.0, 0.4125], ["Si", 0.6667, 0.1667, 0.4125], ["Si", 0.8333, 0.5, 0.4125], ["Si", 0.0, 0.8333, 0.4125], ["Si", 0.0, 0.3333, 0.4125], ["C", 1.0, 0.5, 0.3995], ["C", 0.1667, 0.8333, 0.3995], ["C", 0.0, 0.0, 0.3995], ["C", 0.1667, 0.3333, 0.3995], ["C", 0.3333, 0.6667, 0.3995], ["C", 0.3333, 0.1667, 0.3995], ["C", 0.5, 0.5, 0.3995], ["C", 0.6667, 0.8333, 0.3995], ["C", 0.5, 1.0, 0.3995], ["C", 0.6667, 0.3333, 0.3995], ["C", 0.8333, 0.6667, 0.3995], ["C", 0.8333, 0.1667, 0.3995], ["Si", 1.0, 0.5, 0.3602], ["Si", 0.1667, 0.8333, 0.3602], ["Si", 0.0, 0.0, 0.3602], ["Si", 0.1667, 0.3333, 0.3602], ["Si", 0.3333, 0.6667, 0.3602], ["Si", 0.3333, 0.1667, 0.3602], ["Si", 0.5, 0.5, 0.3602], ["Si", 0.6667, 0.8333, 0.3602], ["Si", 0.5, 1.0, 0.3602], ["Si", 0.6667, 0.3333, 0.3602], ["Si", 0.8333, 0.6667, 0.3602], ["Si", 0.8333, 0.1667, 0.3602], ["C", 0.1667, 0.6667, 0.3471], ["C", 0.3333, 0.0, 0.3471], ["C", 0.1667, 0.1667, 0.3471], ["C", 0.3333, 0.5, 0.3471], ["C", 0.5, 0.8333, 0.3471], ["C", 0.5, 0.3333, 0.3471], ["C", 0.6667, 0.6667, 0.3471], ["C", 0.8333, 0.0, 0.3471], ["C", 0.6667, 0.1667, 0.3471], ["C", 0.8333, 0.5, 0.3471], ["C", 0.0, 0.8333, 0.3471], ["C", 0.0, 0.3333, 0.3471], ["H", 0.1667, 0.6667, 0.3248], ["H", 0.3333, 0.0, 0.3248], ["H", 0.1667, 0.1667, 0.3248], ["H", 0.3333, 0.5, 0.3248], ["H", 0.5, 0.8333, 0.3248], ["H", 0.5, 0.3333, 0.3248], ["H", 0.6667, 0.6667, 0.3248], ["H", 0.8333, 0.0, 0.3248], ["H", 0.6667, 0.1667, 0.3248], ["H", 0.8333, 0.5, 0.3248], ["H", 0.0, 0.8333, 0.3248], ["H", 0.0, 0.3333, 0.3248], ["Si", 0.9971, 0.4982, 0.0029], ["Si", 0.165, 0.8297, 0.9999], ["Si", 0.9993, 0.9977, 0.9995], ["Si", 0.1591, 0.3323, 0.9971], ["Si", 0.3324, 0.6637, 0.9977], ["Si", 0.332, 0.1672, 0.9979], ["Si", 0.5072, 0.4986, 0.997], ["Si", 0.6697, 0.8357, 0.0003], ["Si", 0.4991, 0.001, 0.0002], ["Si", 0.6648, 0.3331, 0.0013], ["Si", 0.8326, 0.6631, 0.0025], ["Si", 0.8326, 0.1689, 0.9997], ["C", 0.1686, 0.6661, 0.0129], ["C", 0.3313, 0.9984, 0.0121], ["C", 0.1638, 0.1666, 0.0115], ["C", 0.3348, 0.4974, 0.0099], ["C", 0.4991, 0.8321, 0.012], ["C", 0.4982, 0.3326, 0.013], ["C", 0.6662, 0.6672, 0.0128], ["C", 0.8351, 0.0024, 0.0127], ["C", 0.6657, 0.1659, 0.0132], ["C", 0.8308, 0.4982, 0.0151], ["C", 0.0001, 0.8324, 0.0134], ["C", 0.9978, 0.3314, 0.0139], ["Si", 0.1679, 0.6671, 0.0523], ["Si", 0.333, 1.0, 0.0518], ["Si", 0.1661, 0.1672, 0.0513], ["Si", 0.3337, 0.4991, 0.0508], ["Si", 0.4994, 0.8326, 0.0518], ["Si", 0.4991, 0.3334, 0.052], ["Si", 0.6657, 0.6663, 0.0522], ["Si", 0.8342, 0.0009, 0.0522], ["Si", 0.6665, 0.1666, 0.0524], ["Si", 0.8326, 0.4994, 0.0534], ["Si", 0.0005, 0.8338, 0.0525], ["Si", 0.9998, 0.3323, 0.0525], ["C", 0.1667, 0.5, 0.0653], ["C", 0.3333, 0.8333, 0.0653], ["C", 0.1667, 1.0, 0.0653], ["C", 0.3333, 0.3333, 0.0653], ["C", 0.5, 0.6667, 0.0653], ["C", 0.5, 0.1667, 0.0653], ["C", 0.6667, 0.5, 0.0653], ["C", 0.8333, 0.8333, 0.0653], ["C", 0.6667, 1.0, 0.0653], ["C", 0.8333, 0.3333, 0.0653], ["C", 0.0, 0.6667, 0.0653], ["C", 0.0, 0.1667, 0.0653], ["Si", 0.1667, 0.5, 0.1046], ["Si", 0.3333, 0.8333, 0.1046], ["Si", 0.1667, 1.0, 0.1046], ["Si", 0.3333, 0.3333, 0.1046], ["Si", 0.5, 0.6667, 0.1046], ["Si", 0.5, 0.1667, 0.1046], ["Si", 0.6667, 0.5, 0.1046], ["Si", 0.8333, 0.8333, 0.1046], ["Si", 0.6667, 1.0, 0.1046], ["Si", 0.8333, 0.3333, 0.1046], ["Si", 0.0, 0.6667, 0.1046], ["Si", 0.0, 0.1667, 0.1046], ["C", 0.1667, 0.6667, 0.1177], ["C", 0.3333, 0.0, 0.1177], ["C", 0.1667, 0.1667, 0.1177], ["C", 0.3333, 0.5, 0.1177], ["C", 0.5, 0.8333, 0.1177], ["C", 0.5, 0.3333, 0.1177], ["C", 0.6667, 0.6667, 0.1177], ["C", 0.8333, 0.0, 0.1177], ["C", 0.6667, 0.1667, 0.1177], ["C", 0.8333, 0.5, 0.1177], ["C", 0.0, 0.8333, 0.1177], ["C", 0.0, 0.3333, 0.1177], ["Si", 0.1667, 0.6667, 0.157], ["Si", 0.3333, 0.0, 0.157], ["Si", 0.1667, 0.1667, 0.157], ["Si", 0.3333, 0.5, 0.157], ["Si", 0.5, 0.8333, 0.157], ["Si", 0.5, 0.3333, 0.157], ["Si", 0.6667, 0.6667, 0.157], ["Si", 0.8333, 0.0, 0.157], ["Si", 0.6667, 0.1667, 0.157], ["Si", 0.8333, 0.5, 0.157], ["Si", 0.0, 0.8333, 0.157], ["Si", 0.0, 0.3333, 0.157], ["C", 1.0, 0.5, 0.1699], ["C", 0.1667, 0.8333, 0.1699], ["C", 0.0, 0.0, 0.1699], ["C", 0.1667, 0.3333, 0.1699], ["C", 0.3333, 0.6667, 0.1699], ["C", 0.3333, 0.1667, 0.1699], ["C", 0.5, 0.5, 0.1699], ["C", 0.6667, 0.8333, 0.1699], ["C", 0.5, 1.0, 0.1699], ["C", 0.6667, 0.3333, 0.1699], ["C", 0.8333, 0.6667, 0.1699], ["C", 0.8333, 0.1667, 0.1699], ["Si", 1.0, 0.5, 0.2093], ["Si", 0.1667, 0.8333, 0.2093], ["Si", 0.0, 0.0, 0.2093], ["Si", 0.1667, 0.3333, 0.2093], ["Si", 0.3333, 0.6667, 0.2093], ["Si", 0.3333, 0.1667, 0.2093], ["Si", 0.5, 0.5, 0.2093], ["Si", 0.6667, 0.8333, 0.2093], ["Si", 0.5, 1.0, 0.2093], ["Si", 0.6667, 0.3333, 0.2093], ["Si", 0.8333, 0.6667, 0.2093], ["Si", 0.8333, 0.1667, 0.2093], ["C", 0.1667, 0.6667, 0.2224], ["C", 0.3333, 0.0, 0.2224], ["C", 0.1667, 0.1667, 0.2224], ["C", 0.3333, 0.5, 0.2224], ["C", 0.5, 0.8333, 0.2224], ["C", 0.5, 0.3333, 0.2224], ["C", 0.6667, 0.6667, 0.2224], ["C", 0.8333, 0.0, 0.2224], ["C", 0.6667, 0.1667, 0.2224], ["C", 0.8333, 0.5, 0.2224], ["C", 0.0, 0.8333, 0.2224], ["C", 0.0, 0.3333, 0.2224], ["H", 0.1667, 0.6667, 0.2446], ["H", 0.3333, 0.0, 0.2446], ["H", 0.1667, 0.1667, 0.2446], ["H", 0.3333, 0.5, 0.2446], ["H", 0.5, 0.8333, 0.2446], ["H", 0.5, 0.3333, 0.2446], ["H", 0.6667, 0.6667, 0.2446], ["H", 0.8333, 0.0, 0.2446], ["H", 0.6667, 0.1667, 0.2446], ["H", 0.8333, 0.5, 0.2446], ["H", 0.0, 0.8333, 0.2446], ["H", 0.0, 0.3333, 0.2446], ["O", 0.87, 0.2564, 0.8092], ["Ta", 0.7415, 0.251, 0.6385], ["O", 0.4012, 0.3197, 0.7863], ["Ta", 0.0011, 0.8249, 0.9435], ["O", 0.6601, 0.5891, 0.6413], ["O", 0.815, 0.3977, 0.9245], ["O", 0.143, 0.1724, 0.6931], ["Ta", 0.791, 0.5224, 0.7587], ["O", 0.5051, 0.9982, 0.6021], ["O", 0.0532, 0.615, 0.6988], ["O", 0.7823, 0.6206, 0.6916], ["O", 0.5897, 0.0685, 0.7945], ["O", 0.6213, 0.5458, 0.7453], ["O", 0.5091, 0.8177, 0.9234], ["Ta", 0.0067, 0.6535, 0.6259], ["O", 0.3634, 0.5039, 0.9097], ["O", 0.1458, 0.6179, 0.6446], ["O", 0.8981, 0.0113, 0.8716], ["Ta", 0.3817, 0.755, 0.8537], ["O", 0.4421, 0.693, 0.6496], ["O", 0.1274, 0.3314, 0.9638], ["O", 0.2991, 0.3537, 0.7411], ["O", 0.5752, 0.4409, 0.9085], ["Ta", 0.7586, 0.2279, 0.7764], ["O", 0.7075, 0.5119, 0.7966], ["O", 0.8992, 0.4356, 0.7714], ["Ba", 0.2243, 0.2144, 0.925], ["O", 0.1443, 0.8154, 0.9654], ["O", 0.4583, 0.5612, 0.6998], ["O", 0.8354, 0.6546, 0.9684], ["O", 0.9927, 0.5111, 0.5997], ["O", 0.785, 0.4239, 0.723], ["O", 0.3865, 0.3732, 0.8538], ["O", 0.0933, 0.9205, 0.9124], ["O", 0.3118, 0.0534, 0.7498], ["O", 0.6682, 0.3469, 0.6037], ["O", 0.5779, 0.2582, 0.6505], ["O", 0.5147, 0.0091, 0.9657], ["Ba", 0.6312, 0.8369, 0.7791], ["O", 0.9717, 0.7858, 0.647], ["O", 0.6704, 0.3466, 0.9677], ["O", 0.6105, 0.2784, 0.7611], ["O", 0.7243, 0.0838, 0.9114], ["Ba", 0.9486, 0.7267, 0.8686], ["O", 0.4757, 0.5608, 0.8049], ["O", 0.845, 0.3019, 0.6736], ["O", 0.0105, 0.3245, 0.8586], ["O", 0.5449, 0.8768, 0.8301], ["Ta", 0.3114, 0.3461, 0.695], ["Ta", 0.6466, 0.6492, 0.7119], ["O", 0.3589, 0.9074, 0.6526], ["Ta", 0.4869, 0.8818, 0.6341], ["Ta", 0.8705, 0.4975, 0.6887], ["O", 0.1515, 0.8191, 0.6032], ["Ta", 0.3188, 0.6402, 0.923], ["O", 0.5028, 0.6831, 0.8686], ["O", 0.3298, 0.168, 0.9651], ["O", 0.6596, 0.5529, 0.8519], ["O", 0.8254, 0.2056, 0.6057], ["Ta", 0.5501, 0.0702, 0.8337], ["O", 0.5361, 0.2449, 0.8282], ["O", 0.155, 0.4123, 0.7939], ["Ba", 0.1931, 0.7625, 0.7412], ["O", 0.9658, 0.9639, 0.6067], ["O", 0.7024, 0.1395, 0.8586], ["O", 0.8226, 0.1701, 0.9648], ["O", 0.5483, 0.5061, 0.9634], ["O", 0.4423, 0.2824, 0.7093], ["O", 0.2391, 0.6067, 0.8338], ["O", 0.3692, 0.2048, 0.6059], ["O", 0.983, 0.4883, 0.9698], ["O", 0.7899, 0.8855, 0.6613], ["Ta", 0.0342, 0.4277, 0.8259], ["O", 0.8495, 0.6656, 0.6013], ["O", 0.1873, 0.391, 0.6067], ["O", 0.2941, 0.7288, 0.8898], ["O", 0.6679, 0.8264, 0.6052], ["O", 0.2158, 0.4294, 0.6696], ["Ta", 0.5347, 0.3954, 0.6299], ["O", 0.8493, 0.489, 0.646], ["Ta", 0.3277, 0.471, 0.7759], ["Ta", 0.9587, 0.3634, 0.9394], ["O", 0.8488, 0.6697, 0.9198], ["O", 0.9358, 0.7047, 0.7538], ["O", 0.3701, 0.6458, 0.7605], ["O", 0.9909, 0.9725, 0.9646], ["O", 0.3474, 0.695, 0.6034], ["Ta", 0.7001, 0.4902, 0.9403], ["O", 0.6584, 0.0498, 0.6492], ["O", 0.7055, 0.8314, 0.7242], ["O", 0.3292, 0.6626, 0.9635], ["O", 0.4876, 0.4908, 0.6011], ["O", 0.7947, 0.1196, 0.7528], ["Ta", 0.2612, 0.5376, 0.6372], ["O", 0.389, 0.3421, 0.657], ["O", 0.9617, 0.544, 0.8334], ["O", 0.1143, 0.5324, 0.9232], ["Ba", 0.8628, 0.0866, 0.699], ["Ta", 0.6407, 0.9771, 0.9433], ["Ta", 0.5429, 0.426, 0.8188], ["O", 0.3691, 0.9385, 0.8502], ["Ta", 0.4226, 0.2452, 0.7488], ["O", 0.9949, 0.2485, 0.9123], ["Ta", 0.8684, 0.1547, 0.8804], ["Ta", 0.8007, 0.7944, 0.6312], ["O", 0.6872, 0.8596, 0.9662], ["Ta", 0.5049, 0.513, 0.8779], ["Ba", 0.2127, 0.0439, 0.647]]}, "structure_after_r2scan": {"lattice_angstrom": [[9.228, 5.328, 0.0], [-9.228, 5.328, 0.0], [0.0, 0.0, 48.123]], "sites_fractional": [["Si", 0.0004, 0.5009, 0.5661], ["Si", 0.1657, 0.8316, 0.5694], ["Si", 0.9929, 0.9929, 0.5739], ["Si", 0.1708, 0.3436, 0.5724], ["Si", 0.3371, 0.6722, 0.5692], ["Si", 0.34, 0.1727, 0.5716], ["Si", 0.4978, 0.499, 0.5681], ["Si", 0.6677, 0.832, 0.5711], ["Si", 0.5024, 0.0007, 0.5688], ["Si", 0.6687, 0.3359, 0.5686], ["Si", 0.836, 0.665, 0.5678], ["Si", 0.8331, 0.1735, 0.5716], ["C", 0.1696, 0.6689, 0.5556], ["C", 0.3336, 0.0017, 0.5578], ["C", 0.1656, 0.1677, 0.5613], ["C", 0.3338, 0.5034, 0.5563], ["C", 0.5042, 0.8351, 0.5564], ["C", 0.5015, 0.3346, 0.5558], ["C", 0.668, 0.6671, 0.5569], ["C", 0.8331, 0.0029, 0.5592], ["C", 0.6676, 0.1688, 0.5565], ["C", 0.833, 0.4995, 0.5547], ["C", 0.0009, 0.8354, 0.5566], ["C", 0.0019, 0.3331, 0.5569], ["Si", 0.1676, 0.6674, 0.5168], ["Si", 0.333, 0.0005, 0.5177], ["Si", 0.1658, 0.1665, 0.519], ["Si", 0.3327, 0.5003, 0.5172], ["Si", 0.5012, 0.8334, 0.5172], ["Si", 0.5001, 0.333, 0.517], ["Si", 0.6668, 0.667, 0.5173], ["Si", 0.8333, 0.0007, 0.5184], ["Si", 0.6671, 0.167, 0.5173], ["Si", 0.8326, 0.4997, 0.5163], ["Si", 0.0004, 0.8344, 0.5174], ["Si", 0.0005, 0.3323, 0.5174], ["C", 0.1667, 0.5, 0.5042], ["C", 0.3333, 0.8333, 0.5042], ["C", 0.1667, 1.0, 0.5042], ["C", 0.3333, 0.3333, 0.5042], ["C", 0.5, 0.6667, 0.5042], ["C", 0.5, 0.1667, 0.5042], ["C", 0.6667, 0.5, 0.5042], ["C", 0.8333, 0.8333, 0.5042], ["C", 0.6667, 1.0, 0.5042], ["C", 0.8333, 0.3333, 0.5042], ["C", 0.0, 0.6667, 0.5042], ["C", 0.0, 0.1667, 0.5042], ["Si", 0.1667, 0.5, 0.4648], ["Si", 0.3333, 0.8333, 0.4648], ["Si", 0.1667, 1.0, 0.4648], ["Si", 0.3333, 0.3333, 0.4648], ["Si", 0.5, 0.6667, 0.4648], ["Si", 0.5, 0.1667, 0.4648], ["Si", 0.6667, 0.5, 0.4648], ["Si", 0.8333, 0.8333, 0.4648], ["Si", 0.6667, 1.0, 0.4648], ["Si", 0.8333, 0.3333, 0.4648], ["Si", 0.0, 0.6667, 0.4648], ["Si", 0.0, 0.1667, 0.4648], ["C", 0.1667, 0.6667, 0.4517], ["C", 0.3333, 0.0, 0.4517], ["C", 0.1667, 0.1667, 0.4517], ["C", 0.3333, 0.5, 0.4517], ["C", 0.5, 0.8333, 0.4517], ["C", 0.5, 0.3333, 0.4517], ["C", 0.6667, 0.6667, 0.4517], ["C", 0.8333, 0.0, 0.4517], ["C", 0.6667, 0.1667, 0.4517], ["C", 0.8333, 0.5, 0.4517], ["C", 0.0, 0.8333, 0.4517], ["C", 0.0, 0.3333, 0.4517], ["Si", 0.1667, 0.6667, 0.4125], ["Si", 0.3333, 0.0, 0.4125], ["Si", 0.1667, 0.1667, 0.4125], ["Si", 0.3333, 0.5, 0.4125], ["Si", 0.5, 0.8333, 0.4125], ["Si", 0.5, 0.3333, 0.4125], ["Si", 0.6667, 0.6667, 0.4125], ["Si", 0.8333, 0.0, 0.4125], ["Si", 0.6667, 0.1667, 0.4125], ["Si", 0.8333, 0.5, 0.4125], ["Si", 0.0, 0.8333, 0.4125], ["Si", 0.0, 0.3333, 0.4125], ["C", 1.0, 0.5, 0.3995], ["C", 0.1667, 0.8333, 0.3995], ["C", 0.0, 0.0, 0.3995], ["C", 0.1667, 0.3333, 0.3995], ["C", 0.3333, 0.6667, 0.3995], ["C", 0.3333, 0.1667, 0.3995], ["C", 0.5, 0.5, 0.3995], ["C", 0.6667, 0.8333, 0.3995], ["C", 0.5, 1.0, 0.3995], ["C", 0.6667, 0.3333, 0.3995], ["C", 0.8333, 0.6667, 0.3995], ["C", 0.8333, 0.1667, 0.3995], ["Si", 1.0, 0.5, 0.3602], ["Si", 0.1667, 0.8333, 0.3602], ["Si", 0.0, 0.0, 0.3602], ["Si", 0.1667, 0.3333, 0.3602], ["Si", 0.3333, 0.6667, 0.3602], ["Si", 0.3333, 0.1667, 0.3602], ["Si", 0.5, 0.5, 0.3602], ["Si", 0.6667, 0.8333, 0.3602], ["Si", 0.5, 1.0, 0.3602], ["Si", 0.6667, 0.3333, 0.3602], ["Si", 0.8333, 0.6667, 0.3602], ["Si", 0.8333, 0.1667, 0.3602], ["C", 0.1667, 0.6667, 0.3471], ["C", 0.3333, 0.0, 0.3471], ["C", 0.1667, 0.1667, 0.3471], ["C", 0.3333, 0.5, 0.3471], ["C", 0.5, 0.8333, 0.3471], ["C", 0.5, 0.3333, 0.3471], ["C", 0.6667, 0.6667, 0.3471], ["C", 0.8333, 0.0, 0.3471], ["C", 0.6667, 0.1667, 0.3471], ["C", 0.8333, 0.5, 0.3471], ["C", 0.0, 0.8333, 0.3471], ["C", 0.0, 0.3333, 0.3471], ["H", 0.1667, 0.6667, 0.3248], ["H", 0.3333, 0.0, 0.3248], ["H", 0.1667, 0.1667, 0.3248], ["H", 0.3333, 0.5, 0.3248], ["H", 0.5, 0.8333, 0.3248], ["H", 0.5, 0.3333, 0.3248], ["H", 0.6667, 0.6667, 0.3248], ["H", 0.8333, 0.0, 0.3248], ["H", 0.6667, 0.1667, 0.3248], ["H", 0.8333, 0.5, 0.3248], ["H", 0.0, 0.8333, 0.3248], ["H", 0.0, 0.3333, 0.3248], ["Si", 0.9965, 0.4966, 0.0024], ["Si", 0.1642, 0.8285, 1.0], ["Si", 0.9985, 0.9963, 0.9995], ["Si", 0.1578, 0.3302, 0.9969], ["Si", 0.3316, 0.6622, 0.9971], ["Si", 0.3315, 0.1664, 0.9979], ["Si", 0.5058, 0.4974, 0.9973], ["Si", 0.668, 0.8344, 0.0001], ["Si", 0.4983, 0.0004, 0.0002], ["Si", 0.6642, 0.3323, 0.0013], ["Si", 0.8319, 0.6619, 0.0026], ["Si", 0.8321, 0.1681, 0.9997], ["C", 0.1677, 0.6645, 0.0125], ["C", 0.3307, 0.9977, 0.012], ["C", 0.1631, 0.1655, 0.0114], ["C", 0.3337, 0.4961, 0.0096], ["C", 0.4979, 0.8309, 0.0117], ["C", 0.4978, 0.3317, 0.013], ["C", 0.6656, 0.6666, 0.0126], ["C", 0.834, 0.0008, 0.0124], ["C", 0.6651, 0.1654, 0.0131], ["C", 0.8309, 0.4972, 0.0149], ["C", 0.9994, 0.8314, 0.0134], ["C", 0.9975, 0.3306, 0.0137], ["Si", 0.1677, 0.6666, 0.052], ["Si", 0.3328, 0.9996, 0.0518], ["Si", 0.1659, 0.1669, 0.0513], ["Si", 0.3335, 0.4987, 0.0507], ["Si", 0.499, 0.8323, 0.0517], ["Si", 0.499, 0.3332, 0.0519], ["Si", 0.6656, 0.6663, 0.0522], ["Si", 0.834, 0.0007, 0.0521], ["Si", 0.6665, 0.1666, 0.0523], ["Si", 0.8326, 0.4992, 0.0532], ["Si", 0.0003, 0.8334, 0.0525], ["Si", 0.9996, 0.3321, 0.0524], ["C", 0.1667, 0.5, 0.0653], ["C", 0.3333, 0.8333, 0.0653], ["C", 0.1667, 1.0, 0.0653], ["C", 0.3333, 0.3333, 0.0653], ["C", 0.5, 0.6667, 0.0653], ["C", 0.5, 0.1667, 0.0653], ["C", 0.6667, 0.5, 0.0653], ["C", 0.8333, 0.8333, 0.0653], ["C", 0.6667, 1.0, 0.0653], ["C", 0.8333, 0.3333, 0.0653], ["C", 0.0, 0.6667, 0.0653], ["C", 0.0, 0.1667, 0.0653], ["Si", 0.1667, 0.5, 0.1046], ["Si", 0.3333, 0.8333, 0.1046], ["Si", 0.1667, 1.0, 0.1046], ["Si", 0.3333, 0.3333, 0.1046], ["Si", 0.5, 0.6667, 0.1046], ["Si", 0.5, 0.1667, 0.1046], ["Si", 0.6667, 0.5, 0.1046], ["Si", 0.8333, 0.8333, 0.1046], ["Si", 0.6667, 1.0, 0.1046], ["Si", 0.8333, 0.3333, 0.1046], ["Si", 0.0, 0.6667, 0.1046], ["Si", 0.0, 0.1667, 0.1046], ["C", 0.1667, 0.6667, 0.1177], ["C", 0.3333, 0.0, 0.1177], ["C", 0.1667, 0.1667, 0.1177], ["C", 0.3333, 0.5, 0.1177], ["C", 0.5, 0.8333, 0.1177], ["C", 0.5, 0.3333, 0.1177], ["C", 0.6667, 0.6667, 0.1177], ["C", 0.8333, 0.0, 0.1177], ["C", 0.6667, 0.1667, 0.1177], ["C", 0.8333, 0.5, 0.1177], ["C", 0.0, 0.8333, 0.1177], ["C", 0.0, 0.3333, 0.1177], ["Si", 0.1667, 0.6667, 0.157], ["Si", 0.3333, 0.0, 0.157], ["Si", 0.1667, 0.1667, 0.157], ["Si", 0.3333, 0.5, 0.157], ["Si", 0.5, 0.8333, 0.157], ["Si", 0.5, 0.3333, 0.157], ["Si", 0.6667, 0.6667, 0.157], ["Si", 0.8333, 0.0, 0.157], ["Si", 0.6667, 0.1667, 0.157], ["Si", 0.8333, 0.5, 0.157], ["Si", 0.0, 0.8333, 0.157], ["Si", 0.0, 0.3333, 0.157], ["C", 1.0, 0.5, 0.1699], ["C", 0.1667, 0.8333, 0.1699], ["C", 0.0, 0.0, 0.1699], ["C", 0.1667, 0.3333, 0.1699], ["C", 0.3333, 0.6667, 0.1699], ["C", 0.3333, 0.1667, 0.1699], ["C", 0.5, 0.5, 0.1699], ["C", 0.6667, 0.8333, 0.1699], ["C", 0.5, 1.0, 0.1699], ["C", 0.6667, 0.3333, 0.1699], ["C", 0.8333, 0.6667, 0.1699], ["C", 0.8333, 0.1667, 0.1699], ["Si", 1.0, 0.5, 0.2093], ["Si", 0.1667, 0.8333, 0.2093], ["Si", 0.0, 0.0, 0.2093], ["Si", 0.1667, 0.3333, 0.2093], ["Si", 0.3333, 0.6667, 0.2093], ["Si", 0.3333, 0.1667, 0.2093], ["Si", 0.5, 0.5, 0.2093], ["Si", 0.6667, 0.8333, 0.2093], ["Si", 0.5, 1.0, 0.2093], ["Si", 0.6667, 0.3333, 0.2093], ["Si", 0.8333, 0.6667, 0.2093], ["Si", 0.8333, 0.1667, 0.2093], ["C", 0.1667, 0.6667, 0.2224], ["C", 0.3333, 0.0, 0.2224], ["C", 0.1667, 0.1667, 0.2224], ["C", 0.3333, 0.5, 0.2224], ["C", 0.5, 0.8333, 0.2224], ["C", 0.5, 0.3333, 0.2224], ["C", 0.6667, 0.6667, 0.2224], ["C", 0.8333, 0.0, 0.2224], ["C", 0.6667, 0.1667, 0.2224], ["C", 0.8333, 0.5, 0.2224], ["C", 0.0, 0.8333, 0.2224], ["C", 0.0, 0.3333, 0.2224], ["H", 0.1667, 0.6667, 0.2446], ["H", 0.3333, 0.0, 0.2446], ["H", 0.1667, 0.1667, 0.2446], ["H", 0.3333, 0.5, 0.2446], ["H", 0.5, 0.8333, 0.2446], ["H", 0.5, 0.3333, 0.2446], ["H", 0.6667, 0.6667, 0.2446], ["H", 0.8333, 0.0, 0.2446], ["H", 0.6667, 0.1667, 0.2446], ["H", 0.8333, 0.5, 0.2446], ["H", 0.0, 0.8333, 0.2446], ["H", 0.0, 0.3333, 0.2446], ["O", 0.8019, 0.2011, 0.8111], ["Ta", 0.7495, 0.2427, 0.6387], ["O", 0.3897, 0.299, 0.7848], ["Ta", 0.9993, 0.8218, 0.9439], ["O", 0.6612, 0.5672, 0.6406], ["O", 0.813, 0.395, 0.9245], ["O", 0.1458, 0.1609, 0.6915], ["Ta", 0.798, 0.5162, 0.7594], ["O", 0.5106, 0.9946, 0.6025], ["O", 0.0753, 0.6007, 0.6986], ["O", 0.806, 0.5983, 0.6915], ["O", 0.5635, 0.0305, 0.7877], ["O", 0.6659, 0.5588, 0.7391], ["O", 0.4999, 0.823, 0.9218], ["Ta", 0.0098, 0.6426, 0.6263], ["O", 0.3631, 0.5027, 0.9087], ["O", 0.1533, 0.6123, 0.6442], ["O", 0.9002, 0.9998, 0.8727], ["Ta", 0.3629, 0.7353, 0.8492], ["O", 0.4496, 0.6863, 0.649], ["O", 0.1243, 0.3254, 0.9635], ["O", 0.2967, 0.3398, 0.7394], ["O", 0.5745, 0.4402, 0.9079], ["Ta", 0.7338, 0.1988, 0.7735], ["O", 0.6951, 0.5056, 0.7946], ["O", 0.8849, 0.4084, 0.7802], ["Ba", 0.2191, 0.2087, 0.9255], ["O", 0.1439, 0.8141, 0.9654], ["O", 0.4781, 0.5483, 0.698], ["O", 0.8353, 0.6522, 0.9683], ["O", 0.9924, 0.5063, 0.5994], ["O", 0.8243, 0.4131, 0.7271], ["O", 0.3821, 0.3439, 0.8535], ["O", 0.0925, 0.9147, 0.9127], ["O", 0.304, 0.0361, 0.7482], ["O", 0.6707, 0.3416, 0.6032], ["O", 0.5799, 0.2389, 0.6493], ["O", 0.513, 0.009, 0.9656], ["Ba", 0.628, 0.8009, 0.7774], ["O", 0.9698, 0.7749, 0.647], ["O", 0.6692, 0.3456, 0.9675], ["O", 0.6051, 0.2686, 0.7583], ["O", 0.7352, 0.0832, 0.9125], ["Ba", 0.9414, 0.7237, 0.869], ["O", 0.4537, 0.5307, 0.805], ["O", 0.8488, 0.2823, 0.6746], ["O", 0.9844, 0.2973, 0.852], ["O", 0.5426, 0.8547, 0.8262], ["Ta", 0.3142, 0.3357, 0.6941], ["Ta", 0.6733, 0.661, 0.7038], ["O", 0.3694, 0.9004, 0.653], ["Ta", 0.4962, 0.8753, 0.6338], ["Ta", 0.8904, 0.4783, 0.6907], ["O", 0.1515, 0.8105, 0.6036], ["Ta", 0.3166, 0.6384, 0.9218], ["O", 0.477, 0.6514, 0.863], ["O", 0.3302, 0.1686, 0.9651], ["O", 0.6485, 0.5356, 0.8501], ["O", 0.8303, 0.2002, 0.6056], ["Ta", 0.5637, 0.0499, 0.8294], ["O", 0.5434, 0.2296, 0.8238], ["O", 0.129, 0.3801, 0.7924], ["Ba", 0.2129, 0.7544, 0.7419], ["O", 0.9621, 0.9541, 0.6077], ["O", 0.6864, 0.1022, 0.8601], ["O", 0.8225, 0.169, 0.9647], ["O", 0.5476, 0.5058, 0.9634], ["O", 0.4392, 0.264, 0.7082], ["O", 0.2091, 0.5985, 0.8291], ["O", 0.3706, 0.1958, 0.6054], ["O", 0.9808, 0.4825, 0.9692], ["O", 0.7573, 0.811, 0.6678], ["Ta", 0.9873, 0.4018, 0.8202], ["O", 0.8464, 0.6583, 0.602], ["O", 0.1849, 0.3843, 0.6064], ["O", 0.288, 0.713, 0.886], ["O", 0.6689, 0.8156, 0.6062], ["O", 0.2265, 0.4255, 0.6691], ["Ta", 0.5294, 0.3723, 0.6284], ["O", 0.8607, 0.4715, 0.6466], ["Ta", 0.3081, 0.4427, 0.7764], ["Ta", 0.955, 0.358, 0.9388], ["O", 0.8445, 0.6681, 0.9197], ["O", 0.9603, 0.6886, 0.7591], ["O", 0.3589, 0.6189, 0.7606], ["O", 0.9899, 0.9708, 0.9645], ["O", 0.3509, 0.6892, 0.6033], ["Ta", 0.6962, 0.4893, 0.9406], ["O", 0.6717, 0.0368, 0.6492], ["O", 0.7133, 0.8224, 0.7239], ["O", 0.3304, 0.6586, 0.9628], ["O", 0.4829, 0.4809, 0.6018], ["O", 0.7965, 0.1101, 0.7503], ["Ta", 0.2685, 0.5322, 0.6362], ["O", 0.3903, 0.3225, 0.6567], ["O", 0.9297, 0.5184, 0.8346], ["O", 0.1137, 0.5324, 0.9232], ["Ba", 0.8635, 0.0681, 0.6984], ["Ta", 0.6368, 0.9748, 0.9433], ["Ta", 0.536, 0.4028, 0.8183], ["O", 0.3764, 0.9296, 0.8452], ["Ta", 0.4135, 0.2276, 0.7474], ["O", 0.001, 0.2574, 0.9092], ["Ta", 0.8674, 0.1441, 0.8792], ["Ta", 0.7944, 0.7707, 0.6317], ["O", 0.6808, 0.855, 0.9656], ["Ta", 0.4935, 0.4949, 0.8763], ["Ba", 0.2179, 0.0293, 0.6467]]}, "definitions": "The barrier for holes is the channel's valence edge less the insulator's, and that for electrons is the insulator's conduction edge less the channel's. By our own rule, the glass's valence edge passes over one filled level for every 20 anions, which in oxides usually puts it 0.2 to 0.7 eV under the highest, and with nitrogen can put it further. Its conduction edge passes over up to as many empty levels that are spread over fewer than ten atoms.", "run_times": ["r²SCAN and HSE06 on the channel's crystal (8 atoms): 8 s on 16 vCPUs (Intel Xeon).", "melt, quench and vibrations of the glass with PET-MAD, 6 runs (96 atoms): 2,279 to 2,693 s each on 4 vCPUs (AMD EPYC).", "r²SCAN relaxation of the glass in the DFT code, 6 runs (96 atoms): 522 to 779 s each on 16 vCPUs (AMD EPYC, Intel Xeon).", "levels of the glass in the DFT code, once with HSE06 and twice with dielectric-dependent PBE0, 6 runs (96 atoms): 203 to 395 s each on 16 vCPUs (AMD EPYC).", "melt and quench of the insulator on the channel with PET-MAD, 10 runs (276 atoms): 1,232 to 2,507 s each on 16 vCPUs (AMD EPYC).", "r²SCAN relaxation of the stack in the DFT code, 10 runs (372 atoms): 193 to 545 s each on 16 vCPUs (AMD EPYC, Intel Xeon)."]}